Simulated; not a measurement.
{"formula": "Na4Fe2O5", "space_group": "P2_1/c", "property": "band gap and magnetic moments under pressure", "method": {"name": "r²SCAN+U (U = 2.5 eV on Fe), from cells of slightly less and more volume with the shape and atoms relaxed, at 0 K", "program": "dft", "known_error": "In our tests of r²SCAN on nine mostly stiff crystals without moments, the gap's dE/d ln V was on average 1.0 eV from the measured one and its dE/dP 7 meV per GPa, though a soft crystal's error per GPa can be many times that, and those tests say nothing of a magnet's slopes."}, "notes": ["The remaining notes are on the crystal's structure and ground state.", "In our tests on oxides, the gap in r²SCAN with a U missed measured ones by 0.5 eV on average, and was about as often too wide as too narrow.", "r²SCAN+U can choose the wrong magnetic order, or give one to a crystal that really has none."], "caution": "Some of these results are doubtful; see the notes after them.", "values": {"gap_slope_with_pressure_meV_per_GPa": 20.4, "gap_slope_with_log_volume_eV": -1.31, "least_direct_gap_slope_with_log_volume_eV": -0.83, "log_moment_slope_with_log_volume": 0.04, "hydrostatic_bulk_modulus_GPa": 64.4}, "structure": {"cell": {"a": 9.084, "b": 5.669, "c": 12.959, "beta": 118.18}, "sites": [["Na", "4e", 0.1064, 0.1142, 0.1239], ["Na", "4e", 0.2006, 0.5924, 0.0382], ["Na", "4e", 0.3038, 0.0732, 0.9647], ["Na", "4e", 0.3717, 0.6196, 0.8669], ["Fe", "4e", 0.0416, 0.6144, 0.1987], ["Fe", "4e", 0.4557, 0.1589, 0.797], ["O", "4e", 0.0513, 0.2398, 0.9447], ["O", "4e", 0.0807, 0.6697, 0.8213], ["O", "4e", 0.2573, 0.5123, 0.241], ["O", "4e", 0.3903, 0.0645, 0.2025], ["O", "4e", 0.4676, 0.7396, 0.0519]], "relaxed_in": "r²SCAN+U (U = 2.5 eV on Fe)", "starting_structure": "a measured one from the Crystallography Open Database"}, "ground_state": {"method": "r²SCAN+U", "program": "dft", "energy_above_hull_meV_per_atom": 9, "band_gap_eV": 2.77, "magnetic_order": "antiferromagnetic"}, "notes_on_the_results": {"notes": ["With 2% less and more volume (steps of 0.02 in ln V), and the shape and atoms relaxed, in the same magnetic order, the pressure changes by +1.35 and −1.22 GPa, which is a bulk modulus of 64.4 GPa. Each 1% of volume changes a by 0.30%, b by 0.31% and c by 0.42%, and the angles too.", "The r²SCAN+U gap changes by +24 meV when squeezed and by −28 meV when stretched, so dE/d ln V is −1.31 eV and dE/dP is 20.4 meV per GPa.", "The least direct gap changes by +14 meV when squeezed and by −19 meV when stretched, so its dE/d ln V is −0.83 eV and its dE/dP is 12.8 meV per GPa.", "The integral of the spin density's size, which is 0.82 μB per atom, changes by −0.09% when squeezed and by +0.08% when stretched, so d ln m/d ln V is 0.04.", "A slope of under 1 eV in the volume is within the method's error, so even its sign is unsure."]}, "run_times": {"this_property": ["r²SCAN+U relaxation in a fixed cell, 9 runs (44 atoms, 72 k-points, spin-polarised): from 2.2 min (1 step) to 6.8 min (4 steps) on 16 vCPUs (Intel Xeon), summing to 45 min.", "r²SCAN+U single point with band energies, 3 runs (44 atoms, 72 k-points, bands at 32 k-points, spin-polarised): 95 s to 2.9 min each on 16 vCPUs (Intel Xeon), summing to 6.7 min.", "Together these used 14 vCPU-hours."]}}